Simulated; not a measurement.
{"material": "amorphous SiO₂/largely crystalline HfO₂ with an oxide layer of 75% Ta and 25% Pm", "family": "dipole layers between amorphous silica and largely crystalline hafnia", "design": {"dopant": "Pm", "codopant": "Ta", "share": 75}, "added_cations_1e14_per_cm2": {"Pm": 1.81, "Ta": 5.44}, "method": "Learned potentials made this structure. NEP89 quenched the two films, and PET-MAD relaxed them, and then, with every mass set to 25 u, melted the middle of the stack at 5000 K, held it at 3200 K for 4.5 ps, cooled it to 1400 K in 9 ps and then to 100 K, and relaxed it. r²SCAN in our DFT code at 500 eV (PAW, Γ point, dipole correction) then relaxed it for up to 12 steps, towards 0.12 eV/Å. Atoms tagged 0 stayed where the potentials put them, and those tagged 2 moved as one body. The undoped stacks' and crystalline oxides' values were calculated beforehand in our DFT code, with the same PAW files. A threshold shift is the vacuum step of a blank, which is the same stack with a layer of HfO₂, less this stack's. The learned potential is poor for open 4f shells, so it melted La in place of Pm, and only the DFT relaxation tells the two apart. There Pm is trivalent, with its 4f electrons held in the core, so their levels are left out of the gap.", "check_against_measurements": "This method missed its check: for six elements, differences between mean shifts were 0.32 V off, where 0.25 was allowed and predicting no change gives 0.44. That supports a large change's direction, and not its size. The other quantities are unchecked. No measured shift was compared for Pm.", "limits": "There is no silicon channel, gate metal or fixed charge, and the layer was put at the interface by hand. The potentials have no explicit long-range electrostatics. PET-MAD's energies favour large dipoles more than r²SCAN's do, so it probably exaggerates differences between layers. The slab's free faces can set its gap. The melt's height is fixed by an assumed volume for each oxide, which the added thickness mostly repeats.", "note": "This is one small glass. Its step scatters from glass to glass by 0.6 to 1.2 V, depending on the layer, so only the mean of many is a prediction. A state's shares are as our DFT code divides it among the atoms, and another division would give other shares.", "caution": "Some of these results are doubtful; see the notes after them.", "zero_of_the_shifts": "The blank only adds HfO₂ to HfO₂, which should shift nothing, yet its vacuum step lies 0.26 ± 0.05 V from that of the stack with no layer, for an unknown cause. So the zero of these shifts is unsure by about that much, and those from the blank were mostly more negative than the measured ones. This layer's mean shift is negative from the blank and positive from the stack with no layer, so the calculation doesn't show which way it moves a threshold.", "threshold_shift_of_all_cells_V": {"mean": -0.23, "standard_error": 0.068, "cells": 128, "mean_from_the_stack_with_no_layer": 0.035}, "r2SCAN": {"vacuum_step_hafnia_less_silica_eV": -1.814, "slab_gap_eV": 3.97, "highest_filled_state_shares": {"Si": 0.02, "O": 0.95, "Hf": 0.01, "Ta": 0.01, "Pm": 0.01}, "lowest_empty_state_shares": {"Si": 0.0, "O": 0.39, "Hf": 0.29, "Ta": 0.32, "Pm": 0.0}, "threshold_shift_V": 0.853, "largest_force_left_eV_per_angstrom": 0.043, "dopants": {"Pm": {"effective_coordination_number": 4.12, "oxygen_bond_angstrom": 2.274, "share_of_its_oxygens_on_Si": 0.56, "share_of_its_oxygens_on_Hf": 0.22}, "Ta": {"effective_coordination_number": 4.86, "oxygen_bond_angstrom": 1.929, "share_of_its_oxygens_on_Si": 0.2, "share_of_its_oxygens_on_Hf": 0.56}}, "Si_O_Si_bridges": 42, "oxygens_on_one_Si": 12, "O_O_bonds": 0}, "structure_from_the_learned_potentials": {"cell_angstrom": [10.5, 10.5, 30.0], "elements": "Si O Si O O Si Si O Si O O O O Si O Si O O O O Si O Si O O Si Si Si O O O O Si O O Si O O O Si O O O Si O Si O O O O O O O Si Si O O O O O O O Si Si Si O Si O O Si O O Hf Hf Hf Hf Hf O O O Hf Hf O Hf Hf O O O O O O Hf O O O O O O Hf Hf O Hf O O O O O O Hf O O O Hf O Hf O Hf Hf O O O O O Hf O Hf O O O O O Hf Hf O Hf Hf O O O O O O O O O O Ta O Pm O O O O Ta Ta O Ta O O Ta O O O Pm O O O O O Ta", "tags": "11110010100100000000010111100001010100101010001010110011000111111111001122212222211122112112121211111212111212122212112122121212122112212111212211111111111111111111111111", "positions_angstrom": [[7.144, 4.754, 9.224], [4.999, 2.43, 11.952], [0.852, 1.884, 11.58], [0.742, 0.898, 10.273], [0.617, 8.298, 5.878], [5.634, 7.336, 8.559], [5.446, 3.973, 11.602], [6.863, 6.361, 9.008], [4.023, 1.041, 15.82], [8.092, 10.269, 7.954], [0.619, 5.64, 6.014], [4.846, 8.191, 9.73], [3.835, 1.949, 5.388], [0.667, 4.243, 6.844], [4.625, 6.351, 7.733], [8.202, 0.136, 6.36], [4.425, 3.103, 7.629], [7.179, 9.641, 5.548], [0.771, 4.534, 8.442], [8.822, 2.155, 8.588], [4.677, 1.736, 8.468], [5.878, 4.089, 10.01], [8.435, 2.931, 7.222], [2.233, 9.172, 10.003], [8.992, 9.794, 12.721], [3.027, 6.125, 11.498], [3.842, 1.468, 11.32], [1.352, 7.004, 6.474], [7.817, 1.752, 6.237], [5.42, 7.312, 5.386], [9.778, 3.491, 6.522], [0.392, 1.142, 12.97], [3.579, 0.453, 6.031], [9.259, 5.427, 12.477], [2.006, 3.444, 6.411], [3.69, 8.899, 10.667], [9.753, 10.49, 5.879], [1.272, 7.04, 8.107], [3.598, 7.67, 11.765], [5.799, 8.831, 5.953], [4.117, 10.327, 11.394], [2.869, 7.014, 5.925], [7.591, 8.244, 11.243], [7.788, 0.97, 9.003], [6.238, 1.427, 8.792], [0.658, 9.84, 6.376], [8.437, 4.495, 10.15], [2.009, 0.063, 5.821], [0.038, 5.934, 10.358], [0.725, 9.852, 7.985], [8.036, 0.35, 10.477], [10.03, 9.125, 10.306], [3.978, 0.544, 7.609], [3.627, 3.347, 6.234], [9.051, 5.172, 14.087], [9.304, 9.891, 18.514], [5.976, 8.555, 7.546], [4.214, 4.76, 5.635], [7.401, 4.099, 7.745], [6.011, 7.816, 14.837], [6.534, 2.672, 18.96], [3.778, 1.844, 9.768], [9.729, 4.726, 11.099], [1.175, 5.885, 9.232], [8.637, 9.451, 11.159], [4.249, 5.118, 11.82], [0.795, 9.887, 9.62], [0.071, 3.311, 11.324], [4.566, 9.791, 5.47], [4.319, 6.324, 6.13], [2.441, 2.028, 11.889], [2.621, 5.891, 9.953], [6.918, 4.44, 23.082], [9.505, 2.686, 24.18], [4.255, 9.689, 24.173], [2.634, 0.753, 19.016], [9.507, 9.686, 24.178], [8.358, 0.94, 24.606], [5.509, 6.187, 22.597], [2.787, 6.188, 22.793], [1.671, 4.439, 23.084], [5.28, 6.245, 20.496], [4.092, 4.335, 20.531], [0.314, 2.512, 20.4], [9.504, 6.185, 24.18], [5.549, 4.442, 24.557], [9.037, 6.015, 19.312], [1.135, 4.528, 20.851], [0.299, 7.941, 24.546], [4.169, 7.978, 20.685], [7.391, 4.753, 16.936], [1.672, 7.94, 23.077], [2.234, 2.794, 19.518], [8.357, 4.439, 24.608], [0.696, 8.536, 13.818], [0.298, 4.435, 24.554], [6.676, 7.94, 20.927], [0.538, 1.326, 18.614], [2.779, 7.97, 19.099], [1.347, 6.627, 14.17], [4.167, 1.076, 20.392], [6.92, 7.934, 23.078], [6.583, 6.323, 18.987], [2.784, 2.691, 22.797], [3.986, 9.653, 18.851], [1.482, 0.791, 20.97], [0.405, 2.351, 16.257], [0.26, 2.681, 22.598], [5.332, 2.698, 20.557], [8.039, 6.185, 22.786], [9.399, 8.147, 20.555], [5.506, 2.697, 22.597], [6.922, 0.939, 23.079], [2.784, 9.69, 22.785], [0.091, 9.78, 20.365], [5.548, 0.941, 24.545], [7.921, 1.009, 19.302], [5.286, 9.723, 20.44], [8.358, 7.932, 24.606], [9.162, 3.287, 19.617], [8.034, 2.691, 22.792], [3.108, 7.943, 24.604], [8.476, 1.643, 17.455], [4.255, 2.691, 24.183], [1.422, 7.946, 20.913], [1.669, 0.939, 23.079], [6.63, 0.996, 20.986], [3.108, 0.938, 24.604], [5.499, 1.605, 15.793], [0.257, 9.69, 22.593], [5.549, 7.94, 24.549], [7.911, 7.953, 19.183], [7.688, 4.497, 18.976], [3.108, 4.442, 24.614], [4.256, 6.19, 24.182], [0.081, 6.393, 20.512], [5.507, 9.685, 22.59], [10.093, 6.101, 14.884], [8.99, 0.412, 15.27], [6.674, 4.487, 20.892], [0.264, 6.184, 22.6], [1.797, 4.63, 14.874], [0.298, 0.934, 24.552], [8.031, 9.686, 22.796], [0.745, 10.18, 15.874], [1.461, 9.531, 18.901], [2.025, 3.17, 15.915], [9.38, 0.906, 20.696], [6.409, 6.913, 12.638], [3.181, 1.418, 17.205], [4.018, 9.947, 15.494], [2.701, 4.175, 17.418], [1.741, 5.924, 12.412], [2.582, 4.682, 19.228], [4.177, 8.054, 15.768], [7.624, 5.935, 14.478], [10.318, 10.189, 14.041], [3.283, 7.147, 14.474], [3.846, 6.146, 19.022], [6.914, 6.534, 16.222], [9.032, 3.631, 14.391], [6.562, 4.55, 12.554], [3.076, 1.994, 14.837], [7.523, 2.457, 15.491], [5.157, 6.692, 16.82], [2.868, 7.894, 17.085], [7.961, 7.722, 17.132], [6.806, 9.765, 19.084], [1.364, 6.212, 18.966], [10.119, 0.617, 17.043]]}, "structure_after_r2SCAN": {"cell_angstrom": [10.5, 10.5, 30.0], "elements": "Si O Si O O Si Si O Si O O O O Si O Si O O O O Si O Si O O Si Si Si O O O O Si O O Si O O O Si O O O Si O Si O O O O O O O Si Si O O O O O O O Si Si Si O Si O O Si O O Hf Hf Hf Hf Hf O O O Hf Hf O Hf Hf O O O O O O Hf O O O O O O Hf Hf O Hf O O O O O O Hf O O O Hf O Hf O Hf Hf O O O O O Hf O Hf O O O O O Hf Hf O Hf Hf O O O O O O O O O O Ta O Pm O O O O Ta Ta O Ta O O Ta O O O Pm O O O O O Ta", "tags": "11110010100100000000010111100001010100101010001010110011000111111111001122212222211122112112121211111212111212122212112122121212122112212111212211111111111111111111111111", "positions_angstrom": [[7.175, 4.764, 9.219], [5.024, 2.512, 11.95], [0.9, 1.908, 11.548], [0.776, 0.94, 10.235], [0.617, 8.298, 5.878], [5.634, 7.336, 8.559], [5.517, 4.036, 11.59], [6.863, 6.361, 9.008], [4.308, 1.126, 15.79], [8.092, 10.269, 7.954], [0.619, 5.64, 6.014], [4.856, 8.213, 9.724], [3.835, 1.949, 5.388], [0.667, 4.243, 6.844], [4.625, 6.351, 7.733], [8.202, 0.136, 6.36], [4.425, 3.103, 7.629], [7.179, 9.641, 5.548], [0.771, 4.534, 8.442], [8.822, 2.155, 8.588], [4.677, 1.736, 8.468], [5.922, 4.079, 9.996], [8.435, 2.931, 7.222], [2.259, 9.218, 9.998], [9.002, 9.843, 12.742], [3.092, 6.174, 11.474], [3.882, 1.526, 11.326], [1.352, 7.004, 6.474], [7.817, 1.752, 6.237], [5.42, 7.312, 5.386], [9.778, 3.491, 6.522], [0.457, 1.121, 12.927], [3.579, 0.453, 6.031], [9.342, 5.45, 12.466], [2.006, 3.444, 6.411], [3.717, 8.954, 10.661], [9.753, 10.49, 5.879], [1.272, 7.04, 8.107], [3.59, 7.732, 11.756], [5.799, 8.831, 5.953], [4.153, 10.379, 11.394], [2.869, 7.014, 5.925], [7.643, 8.231, 11.281], [7.788, 0.97, 9.003], [6.238, 1.427, 8.792], [0.658, 9.84, 6.376], [8.488, 4.527, 10.124], [2.009, 0.063, 5.821], [0.102, 5.952, 10.369], [0.725, 9.852, 7.985], [8.035, 0.339, 10.475], [10.064, 9.162, 10.341], [3.978, 0.544, 7.609], [3.627, 3.347, 6.234], [9.14, 5.124, 14.055], [9.625, 10.052, 18.507], [5.976, 8.555, 7.546], [4.214, 4.76, 5.635], [7.401, 4.099, 7.745], [6.17, 7.86, 14.783], [6.911, 2.84, 18.958], [3.791, 1.868, 9.77], [9.778, 4.74, 11.08], [1.214, 5.88, 9.225], [8.656, 9.464, 11.174], [4.379, 5.248, 11.796], [0.815, 9.916, 9.616], [0.109, 3.326, 11.314], [4.566, 9.791, 5.47], [4.319, 6.324, 6.13], [2.476, 2.086, 11.882], [2.667, 5.888, 9.941], [7.264, 4.632, 23.074], [9.851, 2.878, 24.173], [4.601, 9.881, 24.165], [2.966, 0.933, 19.024], [9.853, 9.878, 24.17], [8.704, 1.132, 24.598], [5.854, 6.379, 22.59], [3.133, 6.38, 22.785], [2.017, 4.632, 23.077], [5.63, 6.423, 20.481], [4.452, 4.482, 20.472], [0.662, 2.702, 20.394], [9.85, 6.377, 24.172], [5.895, 4.634, 24.549], [9.362, 6.221, 19.288], [1.509, 4.727, 20.85], [0.644, 8.133, 24.539], [4.531, 8.163, 20.714], [7.676, 4.843, 16.929], [2.017, 8.132, 23.069], [2.553, 2.968, 19.51], [8.703, 4.632, 24.601], [0.656, 8.525, 13.855], [0.644, 4.627, 24.546], [7.04, 8.108, 20.898], [0.867, 1.469, 18.636], [3.12, 8.154, 19.14], [1.427, 6.645, 14.158], [4.528, 1.276, 20.368], [7.266, 8.126, 23.07], [6.892, 6.492, 18.933], [3.13, 2.883, 22.789], [4.32, 9.832, 18.879], [1.838, 0.967, 20.967], [0.739, 2.482, 16.25], [0.606, 2.874, 22.591], [5.696, 2.876, 20.549], [8.385, 6.377, 22.779], [9.749, 8.331, 20.517], [5.851, 2.889, 22.589], [7.267, 1.131, 23.071], [3.13, 9.882, 22.777], [0.43, 9.97, 20.355], [5.893, 1.133, 24.538], [8.269, 1.154, 19.312], [5.631, 9.906, 20.439], [8.704, 8.124, 24.598], [9.55, 3.537, 19.634], [8.38, 2.883, 22.784], [3.454, 8.135, 24.596], [8.872, 1.862, 17.526], [4.601, 2.883, 24.175], [1.764, 8.119, 20.912], [2.015, 1.131, 23.071], [6.985, 1.174, 20.987], [3.454, 1.13, 24.596], [5.79, 1.665, 15.82], [0.603, 9.882, 22.585], [5.894, 8.132, 24.542], [8.252, 8.122, 19.135], [8.039, 4.673, 18.973], [3.453, 4.634, 24.606], [4.602, 6.382, 24.175], [0.419, 6.575, 20.492], [5.853, 9.877, 22.582], [10.25, 5.927, 14.901], [9.175, 0.535, 15.364], [7.031, 4.68, 20.877], [0.61, 6.376, 22.592], [2.108, 4.726, 14.888], [0.644, 1.126, 24.545], [8.377, 9.878, 22.788], [0.966, 10.3, 15.797], [1.797, 9.705, 18.9], [2.376, 3.277, 15.915], [9.723, 1.1, 20.697], [6.533, 6.896, 12.675], [3.463, 1.543, 17.17], [4.266, 10.037, 15.46], [3.055, 4.331, 17.41], [1.836, 5.919, 12.421], [2.917, 4.86, 19.205], [4.364, 8.127, 15.719], [7.771, 5.986, 14.459], [10.348, 10.223, 14.029], [3.328, 7.285, 14.492], [4.17, 6.343, 19.054], [7.118, 6.616, 16.213], [9.03, 3.574, 14.284], [6.661, 4.629, 12.5], [3.394, 2.1, 14.802], [7.768, 2.554, 15.724], [5.338, 6.693, 16.732], [3.177, 8.066, 17.138], [8.16, 7.864, 17.072], [7.135, 9.942, 19.076], [1.683, 6.383, 18.945], [10.466, 0.772, 17.027]]}, "notes_on_the_results": {"known_limit": "Where our DFT code holds a lanthanide's 4f shell in the core, it uses pslibrary's PAW files with an added f projector. That projector was set by agreement with VASP, so a repeat in VASP isn't wholly independent. "}, "run_times": ["melt and quench of 2 cells with the learned potential PET-MAD, 64 runs (170 atoms): 2,063 to 6,745 s each on 4 vCPUs (AMD EPYC, Intel Xeon).", "r²SCAN relaxation in our DFT code, 128 runs (170 atoms): 132 to 729 s each on 16 vCPUs (AMD EPYC, Intel Xeon).", "HSE06 single point in our DFT code, 4 runs (170 atoms): 686 to 1,830 s each on 16 vCPUs (AMD EPYC, Intel Xeon)."]}